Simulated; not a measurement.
{"formula": "Cs3Rb3Bi2", "space_group": "P3m1", "property": "refractive index and optical absorption", "method": {"name": "r²SCAN+rVV10 by independent particles, moved to HSE06's gap, without excitons, local fields, phonons or spin–orbit coupling", "program": "dft", "known_error": "In our test on PbTe, whose gap spin–orbit coupling nearly closes, this method falsely made it a solar cell of 28% efficiency."}, "notes": ["If p, d or f levels of Bi form a band edge, spin–orbit coupling mixes them, which can shrink the spread between polarisations.", "The remaining notes are on the crystal's structure and ground state.", "Without spin–orbit coupling, the gap in r²SCAN+rVV10 of a compound of Pb, Bi or Po can be far wider than the real one, as it is in PbTe and Bi₂Te₃.", "With spin–orbit coupling a gap in r²SCAN+rVV10 is usually too narrow, so it needn't be nearer the real one than the gap without."], "caution": "Some of these results are doubtful; see the notes after them.", "values": {"refractive_index_at_long_wavelengths": 2.77, "electronic_permittivity": 7.65, "refractive_index_at_589_nm": 2.42, "refractive_index_at_589_nm_by_polarisation": {"across c": 2.35, "along c": 2.55}, "birefringence_at_long_wavelengths": 0.154, "birefringence_at_589_nm": 0.202, "abbe_number": null, "onset_of_direct_absorption_at_1_per_μm_eV": 0.68, "onset_above_band_gap_eV": 0.34, "onset_of_direct_absorption_at_10_per_μm_eV": 1.55, "direct_absorption_at_589_nm_per_μm": 22, "efficiency_of_an_ideal_solar_cell_0.5_μm_thick_by_direct_absorption_percent": 5.7}, "structure": {"cell": {"a": 6.455, "c": 11.768}, "sites": [["Cs", "1a", 0, 0, 0], ["Cs", "1a", 0, 0, 0.3309], ["Cs", "1b", "1/3", "2/3", 0.5002], ["Rb", "1b", "1/3", "2/3", 0.8335], ["Rb", "1c", "2/3", "1/3", 0.156], ["Rb", "1c", "2/3", "1/3", 0.6706], ["Bi", "1a", 0, 0, 0.6688], ["Bi", "1b", "1/3", "2/3", 0.1615]], "relaxed_in": "r²SCAN+rVV10", "starting_structure": "a calculated one from the Open Quantum Materials Database"}, "ground_state": {"method": "r²SCAN+rVV10", "program": "dft", "energy_above_hull_meV_per_atom": 25, "magnetic_order": "none"}, "notes_on_the_results": {"notes": ["Spin–orbit coupling takes much of HSE06's gap, so this spectrum, which lacks it, may be far from the real one.", "Every transition is moved up by 0.17 eV, which makes the least direct gap 0.54 eV, as in HSE06. The band gap in HSE06 is 0.34 eV, and without phonons nothing is absorbed between the two.", "The transition across r²SCAN+rVV10's least direct gap, at Γ, is allowed: its Kane energy 2|p|²/m is 1.06 eV, as a mean over polarisations (0.01 across c and 3.2 along c). That is summed over the 3 transitions within about 0.03 eV of the lowest.", "Some polarisation reaches 1 per μm at 0.58 eV, and at 0.83 eV all of them do, a spread of 0.25 eV. By axis, it is first reached at 0.83 eV across c and 0.58 eV along c.", "Up to 8 eV, the mean ε₂, smoothed by 0.1 eV, has peaks of 7.8 at 1.8 eV and 7.6 at 3.0 eV.", "Light of 589 nm lies above the direct gap, so the index there is the real part of a complex one, which we haven't tested and which can change fast with the wavelength. The mean index rises by 0.2175 from 656 to 486 nm, for an Abbe number of 6.4, which doesn't count, since the crystal absorbs at or near those wavelengths.", "Sunlight (AM1.5G) offers 68.2 mA/cm² above the band gap of 0.34 eV, of which a film 500 nm thick on a mirror, with no reflection at its front, absorbs 59.8 by direct transitions. With only the radiative loss of a perfect absorber with that gap, a film's efficiency would be 5.7%.", "Spin–orbit coupling, which is left out, narrows the least direct gap by 0.49 eV, and may move the onsets by as much. A solar cell's efficiency could be far from this one.", "Spin–orbit coupling may invert these bands, which would make this spectrum's edge false.", "The onsets share the error of HSE06's gap. In our tests on 27 semiconductors to which it gave under 1 eV, HSE06 missed the measured gap by 0.2 eV on average.", "The remaining notes are on the crystal's structure and ground state.", "Spin–orbit coupling takes the ground state's density of states at the Fermi level from 0.00 to 0.88 per eV per atom."]}, "run_times": {"this_property": ["HSE06 single point with band energies, 2 runs (8 atoms, 75 k-points): 57 s (bands at 4 k-points) and 64 s (bands at 5 k-points) on 16 vCPUs (Intel Xeon).", "r²SCAN+rVV10 single point with independent-particle optics (8 atoms, 108 k-points, 111 bands, k·p interpolation between the k-points): 94 s on 4 vCPUs (Intel Xeon).", "r²SCAN+rVV10 single point with independent-particle optics (8 atoms, 108 k-points, 1 k-point for the optics, 13 empty bands): 63 s on 4 vCPUs (Intel Xeon).", "Together these used 43 vCPU-minutes."]}}